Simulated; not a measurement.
{"subject": "Zn₂SnO₄ with Si on 25% of the Sn sites (3.1×10²¹ cm⁻³)", "series": ["Dopants on 25% of the Sn sites of Zn₂SnO₄ (3.1×10²¹ cm⁻³)", "Si on Sn in Zn₂SnO₄"], "host": {"name": "Zn₂SnO₄", "space_group": "P4_122", "conventional_vectors_ang": {"a": [6.133, 0.0, 0.0], "b": [0.0, 6.133, 0.0], "c": [0.0, 0.0, 8.615]}, "about": "Its lattice was relaxed beforehand in our DFT code, with r²SCAN. It's an inverse spinel with its octahedral Zn and Sn ordered.", "conduction_edge_at": "Γ", "valence_edge_at": "0.56 of the way from Γ to Z"}, "cell": {"about": "One neutral dopant in a periodic cell with the undoped lattice, so the dopants form an ordered array, all of them substitutional, with no pairs, clusters or compensating defects. It doesn't show whether so much can be dissolved, or how much of it would be active in a real sample. In particular, one neutral dopant can't form a negative DX centre by taking another's electron.", "formula": "Zn8Sn3O16Si", "nearest_dopants_apart_ang": 6.1, "vectors_ang": [[6.133, 0.0, 0.0], [0.0, 6.133, 0.0], [0.0, 0.0, 8.615]]}, "structure": {"method": "r²SCAN in VASP 6.6.1 (our patched build), on a k-mesh of 4×4×4, shifted off Γ, with our own optimiser. PBEsol first relaxed 6 starts with no symmetry in a cell of 56 atoms: the dopant on its site, with its neighbours moved out or in, with a bond broken in either of two ways, and shaken. r²SCAN then relaxed the lowest few there, each with the symmetry that it nearly had, and the best once more with no symmetry and a bond stretched. The lowest, and up to three others that might be lower at this concentration, were then relaxed in this cell. A form with less symmetry is taken only if it's lower by about 0.03 eV. In r²SCAN, a dopant whose valence differs from the replaced atom's began with a moment, and unless one is given lost it, or was lower without it. A hybrid's own relaxation, which wasn't run, might trap a carrier that this leaves free.", "site": "Sn site, beside 6 O", "point_group": "2", "keeps_the_site's_symmetry": true, "dopant's_move_ang": 0.05, "bonds_ang": ["O 1.795", "O 1.795", "O 1.847", "O 1.847", "O 1.910", "O 1.910"], "the_replaced_atom's_bonds_ang": ["O 2.035", "O 2.035", "O 2.080", "O 2.080", "O 2.112", "O 2.112"], "atoms_near_the_dopant_ang": ["Si 0.000 0.000 0.000", "O 1.308 -1.230 -0.003", "O -1.308 -1.230 0.003", "O 0.068 0.105 1.843", "O -0.068 0.105 -1.843", "O -1.328 1.371 -0.037", "O 1.328 1.371 0.037", "Zn 1.604 -1.470 2.089", "Zn -1.604 -1.470 -2.089", "Sn 1.587 1.574 2.089", "Sn -1.587 1.574 -2.089"]}, "lattice_strain": {"method": "r²SCAN in VASP 6.6.1 (our patched build): the doped cell's stress, less the undoped cell's and corrected for the plane waves' cutoff and the forces left on its atoms, over the host's stiffness. This is the strain that would free the cell, to first order, averaged over the dopant's orientations. It includes the free carriers' own effect. The bands below are at the undoped lattice, and the gap's further change is the undoped host's under this strain, in r²SCAN.", "known_error": "Against measured lattices, for 17 dopants in Si, Ge, diamond, GaAs, GaSb and two oxides, the median error in the strain over the dopants' density was 0.25 Å³, or 9%, with every sign right, which passed our check. In those oxides, Nb's in SrTiO₃ was 1% too large, and Sn's in In₂O₃ 37% too small. It has no layered host.", "mean_linear_strain_percent": -1.336, "by_axis_percent": {"across c": -1.215, "along c": -1.578}, "linear_strain_over_the_dopants'_density_ang3": -4.33, "gap's_further_change_eV": 0.174}, "bands": {"method": "Each method is a self-consistent run in VASP 6.6.1 (our patched build) on the structure above, with a Gaussian smearing of 0.08 eV and no spin–orbit coupling. Our own script unfolds its orbitals by projecting them on the host's Bloch states. A doped cell's band edge is where most of the weight of the host's edge state has gone, so the dopant's own states may lie in the gap beyond it. Where the dopant splits degenerate states, an edge or valley is the mean of those that fold onto one k-point of the cell. Changes are from the same cell with no dopant, and an edge's own shift is against the mean potential at the cores of the host's atoms beyond the dopant's neighbours. A share on an atom is that of the weight within all the atoms' spheres. Carriers count as free where over half of their orbital (or 35%, if that gives a whole number of them) lies on the host's few states nearest the edge, or nearly all on its nearest dozen, and the edge itself holds some. Two filled orbitals that share one such state evenly count as one. The plane waves reach 430 eV, with the PAW files O_GW, Si_GW, Sn_d and Zn_GW.", "known_error": "It missed our check on the differences between one host's dopants. In our tests on F in ZnO and Al in Si, a cutoff of 620 eV with finer grids moved the meta-GGAs' change of gap, Fermi level and mass by at most 1%. For Al in 54 atoms of Si, a finer k-mesh moved HSE06's by 3%, 1% and under 1%. The array's shape matters. For 147 dopants in two shapes of cell, scaled to one concentration, r²SCAN's change of gap differed by a median of 0.012 eV (28% of it), and for one in ten by over 0.04 eV, or more than its own size.", "HSE06, a screened hybrid": {"k_mesh": "3×3×3, through Γ", "spin": "It was run without spin.", "outcome": "It gives no free carriers.", "undoped_gap_eV": 3.228, "gap_change_eV": -0.011, "conduction_edge": {"shift_eV": 0.104, "weight_kept_percent": 99, "on_the_dopant_percent": 2.7}, "valence_edge": {"shift_eV": 0.116, "weight_kept_percent": 91, "on_the_dopant_percent": 0.1, "split_between": [{"shift_eV": 0.024, "weight_percent": 33}, {"shift_eV": 0.102, "weight_percent": 39}, {"shift_eV": 0.332, "weight_percent": 18}]}, "gap_between_the_cell's_filled_and_empty_bands_at_the_k_points_run_eV": 2.999, "conduction_band_at_the_level_that_one_electron_for_each_dopant_would_reach": {"slope_over_the_undoped_band's": 0.99, "with_only_the_seven_nearest_put_down_to_the_array": 0.99, "with_the_array's_own_slowing": 0.97, "weight_kept_percent": 93, "on_the_dopant_percent": 1.3, "mostly_in_its_shell": "s", "on_the_replaced_atom_when_undoped_percent": 6.1}, "notes": ["The cell's own gap is narrower than that between these edges, since other states lie between them."]}, "r²SCAN, a meta-GGA": {"k_mesh": "6×6×6, shifted off Γ", "spin": "It was run without spin.", "outcome": "It gives no free carriers.", "undoped_gap_eV": 2.006, "gap_change_eV": 0.01, "conduction_edge": {"shift_eV": 0.089, "weight_kept_percent": 99, "on_the_dopant_percent": 2.8}, "valence_edge": {"shift_eV": 0.079, "weight_kept_percent": 92, "on_the_dopant_percent": 0.1, "split_between": [{"shift_eV": -0.016, "weight_percent": 29}, {"shift_eV": 0.068, "weight_percent": 44}, {"shift_eV": 0.256, "weight_percent": 19}]}, "gap_between_the_cell's_filled_and_empty_bands_at_the_k_points_run_eV": 1.839, "conduction_band_at_the_level_that_one_electron_for_each_dopant_would_reach": {"slope_over_the_undoped_band's": 0.99, "with_only_the_seven_nearest_put_down_to_the_array": 0.99, "with_the_array's_own_slowing": 0.96, "weight_kept_percent": 92, "on_the_dopant_percent": 1.2, "mostly_in_its_shell": "s", "on_the_replaced_atom_when_undoped_percent": 5.5}, "notes": ["The cell's own gap is narrower than that between these edges, since other states lie between them."]}, "TASK, a meta-GGA made for band gaps": {"k_mesh": "6×6×6, shifted off Γ", "spin": "It was run without spin.", "outcome": "It gives no free carriers.", "undoped_gap_eV": 2.893, "gap_change_eV": 0.051, "conduction_edge": {"shift_eV": 0.133, "weight_kept_percent": 99, "on_the_dopant_percent": 2.3}, "valence_edge": {"shift_eV": 0.082, "weight_kept_percent": 93, "on_the_dopant_percent": 0.1, "split_between": [{"shift_eV": -0.028, "weight_percent": 27}, {"shift_eV": 0.071, "weight_percent": 45}, {"shift_eV": 0.262, "weight_percent": 20}]}, "gap_between_the_cell's_filled_and_empty_bands_at_the_k_points_run_eV": 2.765, "conduction_band_at_the_level_that_one_electron_for_each_dopant_would_reach": {"slope_over_the_undoped_band's": 1.0, "with_only_the_seven_nearest_put_down_to_the_array": 1.0, "with_the_array's_own_slowing": 0.96, "weight_kept_percent": 92, "on_the_dopant_percent": 1.0, "mostly_in_its_shell": "s", "on_the_replaced_atom_when_undoped_percent": 6.4}, "notes": ["The cell's own gap is narrower than that between these edges, since other states lie between them."]}, "LAK, a meta-GGA made for gaps and bonding": {"k_mesh": "6×6×6, shifted off Γ", "spin": "It was run without spin.", "outcome": "It gives no free carriers.", "undoped_gap_eV": 2.266, "gap_change_eV": -0.018, "conduction_edge": {"shift_eV": 0.065, "weight_kept_percent": 99, "on_the_dopant_percent": 2.9}, "valence_edge": {"shift_eV": 0.083, "weight_kept_percent": 93, "on_the_dopant_percent": 0.1, "split_between": [{"shift_eV": -0.017, "weight_percent": 28}, {"shift_eV": 0.073, "weight_percent": 45}, {"shift_eV": 0.263, "weight_percent": 19}]}, "gap_between_the_cell's_filled_and_empty_bands_at_the_k_points_run_eV": 2.067, "conduction_band_at_the_level_that_one_electron_for_each_dopant_would_reach": {"slope_over_the_undoped_band's": 0.99, "with_only_the_seven_nearest_put_down_to_the_array": 0.99, "with_the_array's_own_slowing": 0.96, "weight_kept_percent": 92, "on_the_dopant_percent": 1.4, "mostly_in_its_shell": "s", "on_the_replaced_atom_when_undoped_percent": 5.7}, "notes": ["The cell's own gap is narrower than that between these edges, since other states lie between them."]}, "agreement": "The methods agree on the number of free carriers. At the undoped lattice the gap narrows in HSE06 and LAK, and widens in r²SCAN and TASK."}, "run_times": ["PBEsol relaxation of a doped cell in VASP, 6 runs (56 atoms): 374 to 592 s each on 8 vCPUs (AMD EPYC, Intel Xeon).", "r²SCAN relaxation of a doped cell in VASP, 2 runs (56 atoms): 924 to 1,901 s each on 32 vCPUs (AMD EPYC, Intel Xeon).", "r²SCAN relaxation of a doped cell in VASP (28 atoms): 1,194 s on 16 vCPUs (Intel Xeon).", "r²SCAN stress of the doped cell in VASP (28 atoms): 1,191 s on 16 vCPUs (Intel Xeon).", "r²SCAN stress of the undoped cell in VASP (28 atoms): 260 s on 16 vCPUs (Intel Xeon).", "r²SCAN bands of the doped cell in VASP (28 atoms): 761 s on 16 vCPUs (AMD EPYC).", "r²SCAN bands of the undoped cell in VASP (28 atoms): 406 s on 16 vCPUs (AMD EPYC).", "TASK bands of the doped cell in VASP (28 atoms): 619 s on 16 vCPUs (AMD EPYC).", "TASK bands of the undoped cell in VASP (28 atoms): 573 s on 16 vCPUs (Intel Xeon).", "LAK bands of the doped cell in VASP (28 atoms): 738 s on 16 vCPUs (AMD EPYC).", "LAK bands of the undoped cell in VASP (28 atoms): 308 s on 16 vCPUs (Intel Xeon).", "HSE06 bands of the doped cell in VASP (28 atoms): 2,797 s on 32 vCPUs (Intel Xeon).", "HSE06 bands of the undoped cell in VASP (28 atoms): 2,607 s on 32 vCPUs (AMD EPYC)."]}